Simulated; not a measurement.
{"material": "amorphous SiO₂/largely crystalline HfO₂ with an oxide layer of Ac", "family": "dipole layers between amorphous silica and largely crystalline hafnia", "design": {"dopant": "Ac", "codopant": null, "share": 50}, "added_cations_1e14_per_cm2": {"Ac": 7.26}, "method": "Learned potentials made this structure. NEP89 quenched the two films, and PET-MAD relaxed them, and then, with every mass set to 25 u, melted the middle of the stack at 5000 K, held it at 3200 K for 4.5 ps, cooled it to 1400 K in 9 ps and then to 100 K, and relaxed it. r²SCAN at 500 eV (PAW, Γ point, dipole correction) then relaxed it for up to 12 steps, towards 0.12 eV/Å. Atoms tagged 0 stayed where the potentials put them, and those tagged 2 moved as one body. The undoped stacks' and crystalline oxides' values were calculated beforehand in the DFT code, with the same PAW files. A threshold shift is the vacuum step of a blank, which is the same stack with a layer of HfO₂, less this stack's.", "check_against_measurements": "This method missed its check: for six elements, differences between mean shifts were 0.32 V off, where 0.25 was allowed and predicting no change gives 0.44. That supports a large change's direction, and not its size. The other quantities are unchecked. No measured shift was compared for Ac.", "limits": "There is no silicon channel, gate metal or fixed charge, and the layer was put at the interface by hand. The potentials have no explicit long-range electrostatics. PET-MAD's energies favour large dipoles more than r²SCAN's do, so it probably exaggerates differences between layers. The slab's free faces can set its gap. The melt's height is fixed by an assumed volume for each oxide, which the added thickness mostly repeats.", "note": "This is one small glass. Its step scatters from glass to glass by 0.6 to 1.2 V, depending on the layer, so only the mean of many is a prediction. A state's shares are as the DFT code divides it among the atoms, and another division would give other shares.", "zero_of_the_shifts": "The blank only adds HfO₂ to HfO₂, which should shift nothing, yet its vacuum step lies 0.26 ± 0.05 V from that of the stack with no layer, for an unknown cause. So the zero of these shifts is unsure by about that much, and those from the blank were mostly more negative than the measured ones.", "threshold_shift_of_all_cells_V": {"mean": -0.705, "standard_error": 0.076, "cells": 128, "mean_from_the_stack_with_no_layer": -0.44}, "r2SCAN": {"vacuum_step_hafnia_less_silica_eV": -0.68, "slab_gap_eV": 3.652, "highest_filled_state_shares": {"O": 0.93, "Si": 0.0, "Hf": 0.01, "Ac": 0.05}, "lowest_empty_state_shares": {"O": 0.64, "Si": 0.21, "Hf": 0.01, "Ac": 0.15}, "threshold_shift_V": -0.781, "largest_force_left_eV_per_angstrom": 0.119, "dopants": {"Ac": {"effective_coordination_number": 5.69, "oxygen_bond_angstrom": 2.542, "share_of_its_oxygens_on_Si": 0.46, "share_of_its_oxygens_on_Hf": 0.65}}, "Si_O_Si_bridges": 41, "oxygens_on_one_Si": 14, "O_O_bonds": 0}, "structure_from_the_learned_potentials": {"cell_angstrom": [10.5, 10.5, 30.0], "elements": "O Si O O O O O O O O O O O Si Si Si O O Si Si O O O O Si Si O Si Si O Si O Si O O O O Si O Si Si O O O Si O O O O O Si O O O O O O O Si O Si O Si O O Si Si Si Si O O O Hf O O Hf Hf O O O O O O O O O O O O Hf O O O Hf O Hf O O O O O O Hf O Hf O O Hf Hf Hf O O Hf O O O Hf Hf O O O O Hf O Hf Hf O Hf O Hf O Hf O O Hf Hf O O O Hf O O O Hf O Ac Ac Ac Ac O Ac O O O O O O O Ac O Ac Ac O O", "tags": "01100111000100001100110111110001100100111000001010010110000111100011001111121122222111212221111211212221112211212222112211212122112221122211121211111111111111111111", "positions_angstrom": [[9.02, 7.674, 6.139], [10.16, 3.141, 14.308], [3.321, 6.387, 10.843], [6.569, 7.898, 8.749], [5.704, 0.952, 7.791], [1.873, 9.777, 10.174], [8.52, 7.773, 10.525], [2.658, 1.852, 9.7], [7.184, 9.766, 6.201], [5.627, 4.313, 5.573], [6.888, 3.154, 7.458], [0.941, 2.139, 14.262], [9.786, 10.264, 6.099], [10.114, 6.482, 6.477], [3.222, 9.884, 6.419], [6.782, 3.162, 5.83], [0.252, 2.449, 10.188], [3.705, 7.79, 16.779], [4.653, 4.762, 6.839], [9.652, 3.538, 6.114], [5.769, 5.928, 10.497], [0.163, 4.598, 14.872], [3.261, 10.345, 7.971], [2.895, 5.688, 15.508], [4.771, 6.641, 11.57], [2.1, 6.216, 9.78], [6.505, 1.199, 14.827], [2.318, 6.969, 16.414], [9.175, 4.836, 8.736], [6.327, 1.685, 5.339], [5.993, 0.391, 6.267], [6.975, 9.822, 10.46], [5.133, 0.548, 14.27], [0.166, 2.249, 5.972], [3.303, 5.57, 6.414], [0.993, 7.142, 10.604], [5.41, 5.811, 7.805], [2.508, 6.942, 6.831], [5.292, 8.158, 11.759], [6.39, 9.356, 11.924], [7.757, 8.76, 9.456], [2.224, 7.022, 8.424], [3.272, 8.268, 6.339], [9.987, 6.098, 8.069], [8.67, 9.215, 6.63], [1.891, 0.118, 5.798], [10.241, 9.269, 11.689], [4.352, 3.371, 7.675], [5.61, 0.0, 12.755], [10.084, 5.055, 5.667], [0.534, 0.724, 6.501], [9.65, 4.661, 10.313], [1.067, 7.062, 6.12], [4.78, 9.935, 15.412], [5.712, 2.691, 9.854], [8.748, 9.251, 8.251], [8.274, 3.358, 5.258], [9.363, 3.619, 7.697], [5.638, 2.512, 8.264], [3.995, 1.652, 13.936], [9.041, 8.145, 12.039], [4.683, 5.826, 12.948], [10.31, 3.572, 11.305], [4.597, 10.316, 5.699], [0.81, 0.624, 8.131], [6.348, 6.304, 9.004], [1.754, 3.144, 10.091], [1.216, 8.697, 11.188], [2.168, 0.381, 9.021], [7.698, 5.417, 9.0], [7.722, 8.856, 12.766], [1.988, 4.603, 9.344], [3.708, 9.934, 17.324], [1.945, 9.173, 18.045], [0.438, 0.391, 19.621], [2.023, 0.789, 24.31], [4.029, 2.132, 19.313], [7.255, 2.071, 17.367], [3.772, 7.188, 24.741], [3.772, 9.995, 24.682], [7.271, 9.997, 24.69], [7.274, 1.938, 24.74], [3.772, 4.746, 24.687], [5.4, 3.732, 19.004], [7.305, 9.073, 20.787], [6.032, 6.597, 19.676], [9.012, 4.792, 22.734], [1.376, 6.439, 17.614], [9.021, 7.514, 22.926], [9.022, 0.792, 24.312], [5.521, 10.04, 22.728], [9.846, 9.882, 15.913], [0.609, 5.872, 20.45], [5.334, 9.914, 20.474], [0.052, 8.698, 21.125], [2.023, 6.04, 24.314], [7.295, 4.091, 20.894], [5.752, 9.364, 18.474], [9.011, 10.041, 22.728], [8.779, 6.548, 19.28], [7.27, 4.748, 24.695], [5.521, 4.792, 22.733], [5.524, 0.791, 24.314], [8.94, 2.547, 15.132], [7.29, 7.876, 18.91], [3.992, 8.636, 21.13], [3.772, 1.936, 24.74], [0.273, 3.377, 23.214], [0.043, 2.325, 19.307], [2.057, 4.484, 20.659], [2.02, 4.788, 22.732], [8.701, 1.511, 20.053], [3.774, 8.626, 23.211], [2.023, 2.261, 22.922], [5.522, 7.513, 22.928], [2.02, 10.037, 22.727], [7.244, 2.683, 19.24], [9.241, 5.088, 20.579], [0.27, 9.996, 24.68], [0.273, 7.188, 24.74], [3.658, 0.152, 19.446], [2.131, 0.233, 16.191], [0.273, 8.625, 23.21], [7.508, 5.006, 16.081], [7.272, 3.382, 23.217], [9.236, 10.042, 20.536], [7.274, 7.19, 24.742], [3.773, 3.377, 23.214], [3.439, 5.837, 20.262], [7.001, 3.165, 15.443], [0.274, 1.937, 24.739], [9.021, 6.042, 24.317], [5.525, 2.264, 22.928], [9.143, 3.883, 18.908], [0.422, 10.347, 17.547], [5.523, 6.041, 24.318], [9.022, 2.265, 22.926], [0.271, 4.746, 24.685], [5.852, 1.397, 20.092], [5.313, 5.032, 20.57], [3.837, 3.4, 21.1], [2.022, 7.511, 22.924], [5.034, 3.876, 15.702], [7.272, 8.63, 23.214], [1.49, 3.859, 11.626], [1.011, 10.135, 14.218], [1.43, 6.175, 13.421], [5.262, 3.271, 12.068], [7.513, 10.251, 16.515], [9.636, 3.353, 12.711], [5.411, 6.153, 15.468], [9.713, 7.077, 13.002], [2.044, 8.539, 12.554], [0.262, 1.827, 17.415], [1.364, 7.74, 15.295], [7.455, 7.656, 16.934], [6.795, 3.708, 13.518], [8.95, 9.453, 18.578], [1.999, 7.885, 20.022], [2.081, 3.048, 19.169], [2.817, 2.896, 15.857], [9.47, 5.957, 16.882], [4.103, 1.556, 17.387], [0.182, 3.469, 21.076]]}, "structure_after_r2SCAN": {"cell_angstrom": [10.5, 10.5, 30.0], "elements": "O Si O O O O O O O O O O O Si Si Si O O Si Si O O O O Si Si O Si Si O Si O Si O O O O Si O Si Si O O O Si O O O O O Si O O O O O O O Si O Si O Si O O Si Si Si Si O O O Hf O O Hf Hf O O O O O O O O O O O O Hf O O O Hf O Hf O O O O O O Hf O Hf O O Hf Hf Hf O O Hf O O O Hf Hf O O O O Hf O Hf Hf O Hf O Hf O Hf O O Hf Hf O O O Hf O O O Hf O Ac Ac Ac Ac O Ac O O O O O O O Ac O Ac Ac O O", "tags": "01100111000100001100110111110001100100111000001010010110000111100011001111121122222111212221111211212221112211212222112211212122112221122211121211111111111111111111", "positions_angstrom": [[9.02, 7.674, 6.139], [10.103, 3.047, 14.159], [3.301, 6.349, 10.747], [6.569, 7.898, 8.749], [5.704, 0.952, 7.791], [1.837, 9.744, 10.117], [8.516, 7.75, 10.516], [2.672, 1.832, 9.684], [7.184, 9.766, 6.201], [5.627, 4.313, 5.573], [6.888, 3.154, 7.458], [0.93, 2.135, 14.021], [9.786, 10.264, 6.099], [10.114, 6.482, 6.477], [3.222, 9.884, 6.419], [6.782, 3.162, 5.83], [0.258, 2.421, 10.104], [3.814, 7.878, 16.552], [4.653, 4.762, 6.839], [9.652, 3.538, 6.114], [5.759, 5.898, 10.468], [0.112, 4.507, 14.719], [3.261, 10.345, 7.971], [2.936, 5.716, 15.405], [4.731, 6.627, 11.492], [2.07, 6.153, 9.731], [6.386, 1.539, 14.304], [2.407, 7.064, 16.241], [9.175, 4.836, 8.736], [6.327, 1.685, 5.339], [5.993, 0.391, 6.267], [7.006, 9.841, 10.389], [5.08, 0.626, 14.015], [0.166, 2.249, 5.972], [3.303, 5.57, 6.414], [0.921, 7.044, 10.52], [5.41, 5.811, 7.805], [2.508, 6.942, 6.831], [5.297, 8.131, 11.638], [6.376, 9.341, 11.817], [7.772, 8.74, 9.449], [2.224, 7.022, 8.424], [3.272, 8.268, 6.339], [9.987, 6.098, 8.069], [8.67, 9.215, 6.63], [1.891, 0.118, 5.798], [10.266, 9.217, 11.638], [4.352, 3.371, 7.675], [5.533, -0.018, 12.546], [10.084, 5.055, 5.667], [0.534, 0.724, 6.501], [9.662, 4.644, 10.279], [1.067, 7.062, 6.12], [5.003, 10.023, 15.207], [5.723, 2.711, 9.845], [8.748, 9.251, 8.251], [8.274, 3.358, 5.258], [9.363, 3.619, 7.697], [5.638, 2.512, 8.264], [3.776, 1.511, 13.694], [9.043, 8.124, 12.036], [4.579, 5.838, 12.868], [10.298, 3.518, 11.234], [4.597, 10.316, 5.699], [0.81, 0.624, 8.131], [6.348, 6.304, 9.004], [1.758, 3.12, 10.044], [1.197, 8.599, 11.076], [2.168, 0.381, 9.021], [7.698, 5.417, 9.0], [7.699, 8.872, 12.707], [1.98, 4.558, 9.264], [3.899, 10.083, 17.085], [2.095, 9.345, 17.733], [0.597, 0.585, 19.258], [2.203, 1.0, 23.929], [4.205, 2.306, 18.977], [7.309, 2.091, 17.087], [3.952, 7.399, 24.36], [3.952, 10.206, 24.301], [7.451, 10.208, 24.309], [7.454, 2.149, 24.359], [3.953, 4.956, 24.306], [5.566, 3.909, 18.64], [7.476, 9.255, 20.418], [6.224, 6.767, 19.273], [9.193, 5.003, 22.353], [1.469, 6.597, 17.472], [9.202, 7.724, 22.545], [9.202, 1.002, 23.931], [5.701, 10.251, 22.347], [10.1, 10.054, 15.523], [0.755, 6.058, 20.197], [5.516, 10.11, 20.121], [0.19, 8.903, 20.765], [2.203, 6.251, 23.933], [7.465, 4.269, 20.548], [5.862, 9.529, 18.139], [9.192, 10.252, 22.347], [8.92, 6.755, 18.925], [7.451, 4.958, 24.314], [5.702, 5.002, 22.352], [5.704, 1.001, 23.932], [8.878, 2.394, 14.937], [7.443, 8.102, 18.502], [4.201, 8.81, 20.781], [3.953, 2.147, 24.359], [0.454, 3.587, 22.833], [0.213, 2.51, 18.945], [2.226, 4.681, 20.259], [2.2, 4.998, 22.35], [8.869, 1.706, 19.711], [3.955, 8.836, 22.83], [2.204, 2.472, 22.541], [5.703, 7.724, 22.547], [2.2, 10.247, 22.346], [7.411, 2.856, 18.893], [9.407, 5.293, 20.191], [0.451, 10.206, 24.298], [0.454, 7.399, 24.359], [3.806, 0.342, 19.171], [2.316, 0.411, 15.945], [0.453, 8.836, 22.829], [7.458, 5.029, 16.25], [7.453, 3.592, 22.836], [9.391, 10.237, 20.135], [7.454, 7.4, 24.361], [3.954, 3.588, 22.833], [3.624, 6.013, 19.888], [7.019, 3.331, 15.327], [0.455, 2.147, 24.358], [9.202, 6.253, 23.936], [5.705, 2.474, 22.547], [9.319, 4.063, 18.544], [0.6, 10.523, 17.183], [5.704, 6.252, 23.937], [9.203, 2.476, 22.545], [0.452, 4.957, 24.304], [6.026, 1.59, 19.772], [5.49, 5.23, 20.174], [3.987, 3.586, 20.738], [2.203, 7.721, 22.543], [5.038, 3.884, 15.244], [7.452, 8.841, 22.833], [1.463, 3.841, 11.559], [1.404, 10.239, 13.891], [1.514, 6.139, 13.311], [5.562, 3.336, 12.214], [7.756, 10.445, 15.93], [9.544, 3.221, 12.568], [5.494, 6.252, 15.315], [9.701, 7.057, 12.992], [2.149, 8.403, 12.342], [0.45, 2.03, 17.049], [1.46, 7.789, 15.099], [7.594, 7.861, 16.531], [7.082, 4.253, 13.531], [9.09, 9.661, 18.175], [2.164, 8.076, 19.699], [2.261, 3.25, 18.755], [2.743, 2.982, 15.674], [9.559, 6.13, 16.531], [4.273, 1.699, 17.089], [0.381, 3.631, 20.704]]}, "run_times": ["melt and quench of 2 cells with the learned potential PET-MAD, 64 runs (164 atoms): 2,915 to 5,634 s each on 4 vCPUs (AMD EPYC, Intel Xeon).", "r²SCAN relaxation, 128 runs (164 atoms): 361 to 2,056 s each on 16 vCPUs (AMD EPYC, Intel Xeon).", "HSE06 single point, 4 runs (164 atoms): 862 to 1,192 s each on 16 vCPUs (AMD EPYC)."]}